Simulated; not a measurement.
{"film": "amorphous In–Ga oxide (In:Ga = 3:1)", "defect": "one H in an oxygen vacancy", "method": "Plane-wave PAW DFT in VASP 6.6.1, with the potentials In_d, Ga_d_GW, Zn, O and H, at 450 eV, in a periodic amorphous cell of about 72 metal atoms, made self-consistent at the one k-point (¼, ¼, ¼). Each run begins with a rough one in PBEsol, which in a charged cell gives a BRMIX warning, as it starts from neutral atoms. Every run is a single point at a structure that r²SCAN relaxed in our DFT code, in a cell that a learned potential had quenched. A defect's structure is a minimum from a search about one site. It needn't be the lowest there, nor its charge the stable one. The cell has one defect for about 100 O, and a uniform background cancels any charge. Its O are matched to the perfect film's by the least movement, which also names any vacant site, and a distance from the defect is from the nearest of that site and its H. r²SCAN and LAK are meta-GGAs, and HSE06 is a screened hybrid. A quadrupole coupling, as NMR sees it, is C_Q = eQV_zz/h, where V_zz is the largest principal value in size of the electric field gradient at the nucleus, with the atoms at rest and no spin. η is that tensor's asymmetry, from 0 to 1, and near 1 the sign of C_Q means little. Q is 2.85783 for ²H, −25.58 for ¹⁷O, 772 for ¹¹⁵In, 107 for ⁷¹Ga and 122 for ⁶⁷Zn, in mb (Pyykkö, Mol. Phys. 116, 1328, 2018), the last good to 8%. The cores are frozen, so their polarisation is left out. The atoms described are any H, any hydroxyl's O, the nearest metal to any H on metal and, where electrons are trapped, the nearby metal or pair of metals whose spheres gain most s electrons in r²SCAN. Beside an H, those must also match the metals that hold the electrons in our DFT code. If that leaves no O or no metal, the most changed one is added, which is that within 4 Å whose 1s level the defect moves most, up or down. In, Ga and Zn count as bonded to O within 2.65, 2.35 and 2.5 Å, and to H within 2.45, 2.2 and 2.25, and H to O within 1.3.", "film's_making": "The film is modelled by 8 cubic, periodic and stoichiometric cells of 180 atoms, with no surface and no hydrogen of their own. A learned potential cooled each from a melt, at 10 K/ps from 1,900 to 700 K, at no pressure. r²SCAN relaxed the cells to zero pressure, though a cube keeps a shear stress of about 1 GPa, and aged them: it put a vacancy (neutral, and +2) or a proton at each O, or a hydride beside each metal atom, relaxed, undid that and relaxed again, and kept any form that was over 0.04 eV lower with no O–O or metal–metal bond. A wider search can still find lower ones. A sputtered or ALD film isn't made so, and its structure may differ.", "known_errors": "Against PySCF's r²SCAN with all electrons in 11 small molecules, the gradients at In, Ga and Zn were on average 10 to 12% too small with the usual potentials, and 2 to 4% with semicore ones, which free the next s and p shells. With either they were about 4% too small at O, and 3% too large at H. In four cells of amorphous InGaZnO₄, semicore potentials raised In's by 10%, Ga's by 9% and Zn's by 4%. No value here is corrected for that. In five defects' cells with the usual potentials, a cutoff of 600 eV or four k-points moved an element's in r²SCAN by under 1% on average. No larger cell was tried, and no second code has repeated a film.", "lab_check": "Against seven measured couplings of Zn, Ga and O in crystalline oxides and hydroxides, r²SCAN's median miss was 20%, which misses our bar of 15%, LAK's 20% and HSE06's 18%. r²SCAN's were 20 to 26% too small at three Ga, 43% at the one Zn, and up to 17% too large at three O. With semicore potentials, which we tried afterwards, its median miss was 18%. We found none at In or H, or in a film.", "series": "Quadrupole couplings: single H atoms in oxygen vacancies in amorphous In–Ga oxide (In:Ga = 3:1)", "cell": {"name": "cell 5, site 78", "atoms_with_no_defect": "In54 Ga18 O108", "side_Å": 13.21, "film's_density_g/cm³": 6.51}, "charge": "−1", "hydrogen_is": "H on metal", "metals_about_the_vacant_site_in_the_perfect_film": "In3Ga", "atoms_within_4_Å_of_the_defect_or_described_below,_by_their_numbers_in_this_cell,_xyz_in_Å": "the vacant site: -0.26 0.40 -0.49; H 179: 0.00 0.00 0.00; Ga 67: 0.85 1.41 0.91; In 11: -1.61 -0.92 -0.49; In 38: 0.94 -0.14 -2.04; O 149: -0.83 0.97 -2.44; O 112: -0.15 2.62 -0.17; O 132: 0.04 -2.10 -1.30; O 77: -0.25 0.83 2.33; O 145: 2.35 0.83 -0.59; O 110: -2.79 0.60 0.29; In 41: -2.12 2.24 -0.98; O 160: 1.98 -0.05 1.89; Ga 64: 0.44 -0.84 2.98; Ga 66: 3.22 -0.43 0.53; O 177: 0.82 -2.57 2.11; O 155: -2.60 -1.44 -2.23; In 25: 1.29 -3.20 0.06; O 105: -2.62 -2.32 0.77; O 148: 1.88 1.49 -3.23; O 174: -1.36 -1.52 3.05; O 83: 3.11 -2.08 -0.19; O 92: 2.03 2.77 1.58; In 7: -2.04 -0.14 -3.86; O 86: 2.32 -1.26 -3.01; In 19: -3.34 3.09 -3.49", "about_this_form": ["In r²SCAN this form's highest filled level lies over the conduction edge or within 0.3 eV of it, so in a larger cell the band may take its electrons.", "Its H is bonded as at charge +1, and metals nearby trap the two further electrons. Except in Ga-rich films with no In, such forms nearly always lie over their site's form at +1 in HSE06, even with the Fermi level at the conduction edge."], "nuclei": [{"nucleus": "²H of atom 179", "is": "an H on metal", "neighbours_(and_how_many_O_each_metal_has)": "Ga at 1.88 Å (5 O), In at 1.92 Å (4 O), In at 2.25 Å (5 O); nearest O at 2.47 and 2.48 Å", "C_Q_MHz": {"r²SCAN": 0.049, "LAK": 0.05, "HSE06": 0.051}, "η": {"r²SCAN": 0.38, "LAK": 0.37, "HSE06": 0.37}}, {"nucleus": "¹⁷O of atom 149", "is": "the most changed O within 4 Å", "neighbours_(and_how_many_O_each_metal_has)": "In at 2.13 Å (5 O), In at 2.17 Å (6 O), In at 2.33 Å (4 O), In at 2.33 Å (6 O)", "from_the_defect_Å": 2.11, "in_the_perfect_film": "In at 2.10 Å (5 O), In at 2.19 Å (5 O), In at 2.21 Å (6 O), In at 2.46 Å (6 O)", "moved_from_there_Å": 1.37, "in_the_perfect_film_in_r²SCAN": {"C_Q_MHz": -2.13, "η": 0.58}, "C_Q_MHz": {"r²SCAN": -1.63, "LAK": 1.59, "HSE06": 1.67}, "η": {"r²SCAN": 0.99, "LAK": 0.89, "HSE06": 0.99}}, {"nucleus": "⁷¹Ga of atom 67", "is": "the nearest metal to an H on metal", "neighbours": "O at 1.89, 1.90, 1.92, 2.10 and 2.19 Å; H at 1.88 Å; nearest metal Ga at 3.03 Å", "from_the_defect_Å": 1.88, "in_the_perfect_film": "O at 1.93, 1.94, 1.95, 2.01, 2.11 and 2.15 Å; nearest metal Ga at 3.01 Å", "moved_from_there_Å": 0.09, "in_the_perfect_film_in_r²SCAN": {"C_Q_MHz": 9.8, "η": 0.34}, "C_Q_MHz": {"r²SCAN": 13.5, "LAK": 13.6, "HSE06": 14.1}, "η": {"r²SCAN": 0.71, "LAK": 0.7, "HSE06": 0.71}}, {"nucleus": "¹¹⁵In of atom 41", "is": "a metal with a share of the trapped electrons", "neighbours": "O at 2.17, 2.17, 2.25 and 2.33 Å; nearest metal In at 2.91 Å", "from_the_defect_Å": 2.66, "in_the_perfect_film": "O at 2.08, 2.10, 2.12, 2.15 and 2.28 Å; nearest metal In at 3.13 Å", "moved_from_there_Å": 0.53, "s_electrons_gained_in_r²SCAN": 0.12, "in_the_perfect_film_in_r²SCAN": {"C_Q_MHz": 141, "η": 0.22}, "C_Q_MHz": {"r²SCAN": -186, "LAK": -204, "HSE06": -201}, "η": {"r²SCAN": 0.22, "LAK": 0.18, "HSE06": 0.2}}, {"nucleus": "¹¹⁵In of atom 19", "is": "a metal with a share of the trapped electrons", "neighbours": "O at 2.12, 2.15, 2.19 and 2.23 Å; nearest metal In at 2.91 Å", "from_the_defect_Å": 5.06, "in_the_perfect_film": "O at 2.04, 2.07, 2.13, 2.16 and 2.19 Å; nearest metal In at 3.32 Å", "moved_from_there_Å": 0.23, "s_electrons_gained_in_r²SCAN": 0.09, "in_the_perfect_film_in_r²SCAN": {"C_Q_MHz": 183, "η": 0.95}, "C_Q_MHz": {"r²SCAN": 261, "LAK": 267, "HSE06": 276}, "η": {"r²SCAN": 0.45, "LAK": 0.48, "HSE06": 0.44}}], "other_atoms_within_4_Å": {"columns": "the atom (and its neighbours), its distance from the defect in Å, C_Q in MHz in the perfect film in r²SCAN, the same here in r²SCAN, LAK and HSE06, and η here in r²SCAN", "rows": ["In 11 (4 O and 1 H, was 5 O) 1.89 114 231 228 242 0.33", "In 38 (5 O and 1 H, was 6 O) 2.03 -325 -263 -264 -278 0.61", "O 112 (In2Ga) 2.25 5.54 6.12 5.73 6.40 0.30", "O 132 (In4) 2.47 2.62 -1.61 -1.50 -1.74 0.49", "O 77 (InGa2) 2.48 5.14 5.21 4.88 5.39 0.37", "O 145 (In2Ga2) 2.56 2.88 1.96 1.88 2.03 0.76", "O 110 (In3, was In4) 2.66 6.65 6.74 6.21 7.09 0.30", "O 160 (InGa3) 2.74 2.38 2.27 2.12 2.35 0.55", "Ga 64 (5 O) 3.13 7.9 9.3 9.3 9.7 0.93", "Ga 66 (4 O) 3.29 21.5 21.6 21.7 22.4 0.84", "O 177 (In3Ga) 3.43 1.53 1.65 1.55 1.70 0.78", "O 155 (In3) 3.45 4.54 -2.75 -2.49 -2.97 0.97", "In 25 (6 O) 3.45 113 -87 -86 -93 0.98", "O 105 (In3Ga) 3.58 1.15 1.61 1.57 1.64 0.29", "O 148 (In4) 3.64 -3.04 -2.44 -2.26 -2.60 0.61", "O 174 (In2Ga) 3.67 3.64 3.39 3.03 3.64 0.10", "O 83 (In2Ga) 3.74 3.44 -3.44 -3.25 -3.59 0.99", "O 92 (In3Ga) 3.78 -1.98 -2.07 -1.99 -2.17 0.08", "In 7 (6 O) 3.85 -155 114 112 119 0.95", "O 86 (In3) 3.97 5.00 4.77 4.35 5.09 0.17"]}, "run_times": ["r²SCAN ground state, with core levels and field gradients, in VASP, 2 runs (180 atoms): 562 to 815 s each on 16 vCPUs (AMD EPYC).", "LAK ground state, with core levels and field gradients, in VASP (180 atoms): 810 s on 16 vCPUs (Intel Xeon).", "HSE06 ground state, with core levels and field gradients, in VASP (180 atoms): 3,444 s on 16 vCPUs (AMD EPYC)."]}